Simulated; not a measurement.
{"formula": "B", "space_group": "R-3m", "property": "infrared spectrum", "method": {"name": "r²SCAN, from the harmonic vibrations at Γ and the Born charges", "program": "dft", "known_error": "In our tests of r²SCAN on 200 measured infrared and Raman lines of 41 crystals, half of the frequencies were within 1.6% and nine in ten within 7%, soft ones worst, but no intensity was compared with a measurement."}, "notes": ["By symmetry, the optical modes are 4A1g + 6Eg, seen in Raman spectra alone; 3A2u + 5Eu, seen in infrared spectra alone; and 2A1u + 2A2g, seen in neither.", "The remaining notes are on the crystal's structure and ground state.", "The gap in r²SCAN is typically 20 to 30% too narrow, by our tests."], "caution": "The crystal's structure or ground state is in some doubt; see the notes after the results.", "values": {"infrared_active_lines": 8, "strongest_line_cm-1": 716, "its_intensity_km_per_mol": 21.6, "total_intensity_km_per_mol": 39.4, "highest_polar_longitudinal_frequency_cm-1": 949, "lines": [{"frequency_cm-1": 487, "symmetry": "A1u", "relative_intensity": null, "raman_active": false}, {"frequency_cm-1": 716, "symmetry": "Eu (⊥ c)", "relative_intensity": 100, "raman_active": false}, {"frequency_cm-1": 804, "symmetry": "Eu (⊥ c)", "relative_intensity": 12, "raman_active": false, "motion": "stretches B–B"}, {"frequency_cm-1": 810, "symmetry": "A2u (∥ c)", "relative_intensity": 3, "raman_active": false}, {"frequency_cm-1": 816, "symmetry": "Eu (⊥ c)", "relative_intensity": 44, "raman_active": false, "motion": "stretches B–B"}, {"frequency_cm-1": 947, "symmetry": "A2u (∥ c)", "relative_intensity": 20, "raman_active": false, "motion": "stretches B–B"}, {"frequency_cm-1": 1190, "symmetry": "A1g", "relative_intensity": null, "raman_active": true, "motion": "stretches B–B"}], "all_absorbing_lines_cm-1": [562, 609, 716, 804, 810, 816, 826, 947], "their_relative_intensities": [2, 1, 100, 12, 3, 44, 0, 20]}, "structure": {"cell": {"a": 4.899, "c": 12.514}, "sites": [["B", "18h", 0.1185, 0.8815, 0.3914], ["B", "18h", 0.1371, 0.8629, 0.1424]], "relaxed_in": "r²SCAN", "starting_structure": "a measured one from the Crystallography Open Database"}, "measured": ["The measured highest Raman-active phonon that isn't an LO mode is 1185 cm⁻¹, at room temperature, by Raman spectroscopy, on a single crystal (Parakhonskiy, thesis, 2012).", "A measured frequency includes anharmonicity, which a harmonic one leaves out, and a mode that the measurement doesn't see can lie higher."], "ground_state": {"method": "r²SCAN", "program": "dft", "energy_above_hull_meV_per_atom": 0, "magnetic_order": "none"}, "notes_on_the_results": {"notes": ["The lines are at their harmonic, transverse frequencies. Stability away from Γ wasn't calculated. Only some are described one by one, mostly the strongest. Intensities are areas, averaged over directions and for a mole of the formula as it's written. A relative one has the largest as 100, and is null where symmetry forbids the line. Brackets give the direction of the field that is absorbed. A line with no motion named may still stretch bonds.", "The remaining notes are on the crystal's structure and ground state.", "Learned potentials relaxed some other structures of this formula and put them higher, and DFT didn't calculate them, so one may still be lower."]}, "run_times": {"this_property": ["r²SCAN DFPT Γ-point phonons, permittivity and Born charges with their ground state (12 atoms, 6×6×6 k-mesh, 6×6×6 k-mesh for the field's response in a reduced basis): 89 s on 16 vCPUs (Intel Xeon)."]}}